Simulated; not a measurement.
{"formula": "PuPdP", "space_group": "P6_3/mmc", "property": "relaxed structure and formation energy", "method": {"name": "r²SCAN", "program": "dft", "known_error": "On compounds of Pa to Cm in our tests, with or without rVV10, it missed over 50 measured formation enthalpies by 0.07 to 0.08 eV per atom and 147 volumes by 2.2% on average."}, "notes": ["A learned potential took the relaxation's first steps, and DFT finished it. No distortion of lower symmetry was looked for, except any that an order of spins or orbitals brings, so the crystal may be unstable against one.", "The values with spin–orbit coupling rest on a further run, with no atom moved and the spins started along c. All the others leave it out. With Pa to Cm we haven't tested the coupling's effect on the formation energy against measurement, and it can differ much between functionals and between programs.", "The hull is built from a list of measured and predicted phases of these elements, in the same method. Most of those were relaxed by a learned potential and then loosely by DFT, which in a few left the potential's cell as it was.", "In our tests the cohesive energies of 22 transition metals missed by 0.4 eV per atom on average, and a compound carries its elements' errors in proportion.", "In our tests the cohesive energies of Th to Cm missed by up to 1 eV per atom.", "The density takes Pu's mass number as 244.", "Our list of phases has no other structure of this formula, so none was compared.", "A partly filled 5f shell has several states in r²SCAN, and a calculation can end in one that is up to 0.1 eV per atom above the lowest, with another gap and another ranking of the magnetic orders. In our tests, r²SCAN's volumes for metals with moments on plutonium ran from 6% too small to 10% too large.", "The moments on plutonium are the spins alone, without the orbital moment, which opposes the spin and is usually as large or larger. The real moments on plutonium, and their order, may be quite different, and in many such metals they vanish. With five 5f electrons plutonium's real moment is about 1 μB at most, and with six it is zero, so a larger spin here doesn't mean a larger real moment.", "Plutonium has no stable isotope, so this crystal is radioactive.", "Its gap is called direct or indirect in the zone of the magnetic cell, which is 4 times as large as the crystal's primitive cell and folds its bands.", "r²SCAN can choose the wrong magnetic order, or give one to a crystal that really has none."], "caution": "Some of these results are doubtful; see the notes after them.", "values": {"formation_energy_eV_per_atom": -1.195, "energy_above_hull_meV_per_atom": 0, "cohesive_energy_eV_per_atom": 4.77, "band_gap_eV": 0.09, "gap_is_direct": true, "least_direct_gap_eV": 0.09, "density_g_per_cm3": 10.75, "volume_Å3_per_atom": 19.64, "magnetic_order": "antiferromagnetic", "kind_of_order_is_decided_in_this_method": true, "net_moment_μB_per_formula_unit": 0.0, "formation_energy_with_spin_orbit_eV_per_atom": -1.157, "band_gap_with_spin_orbit_eV": 0.0, "dimensions_of_bonding": 3, "is_polar": false, "nearest_neighbours_Å": {"Pd–P": 2.43, "Pu–Pd": 3.1}, "neighbours": {"Pu": "6 Pd at 3.10 Å and 6 P at 3.10 Å [PuP₆ octahedron, angles 85 to 95°]", "Pd": "3 P at 2.43 Å and 6 Pu at 3.10 Å [PdP₃ trigonal plane]", "P": "3 Pd at 2.43 Å and 6 Pu at 3.10 Å"}, "shortest_distances_of_other_pairs_Å": {"Pu–Pu": 3.85}, "lowest_mixture_of_other_formulas": [{"formula": "Pu3Pd4P4", "space_group": "Immm", "share_of_atoms": 0.524, "formation_energy_eV_per_atom": -1.055, "structure_is_from": "Alexandria"}, {"formula": "PuP", "space_group": "Fm-3m", "share_of_atoms": 0.286, "formation_energy_eV_per_atom": -1.485, "structure_is_from": "the Materials Project"}, {"formula": "PuPd3", "space_group": "Pm-3m", "share_of_atoms": 0.191, "formation_energy_eV_per_atom": -0.711}], "energy_above_that_mixture_meV_per_atom": -82}, "structure": {"cell": {"a": 4.205, "c": 7.695}, "sites": [["Pu", "2a", 0, 0, 0], ["Pd", "2c", "1/3", "2/3", 0.25], ["P", "2d", "1/3", "2/3", 0.75]], "relaxed_in": "r²SCAN", "before_relaxation": {"source": "a calculated one from the Alexandria database", "space_group": "P6_3/mmc", "cell": {"a": 4.197, "c": 7.619}, "sites": [["Pu", "2a", 0, 0, 0], ["Pd", "2c", "1/3", "2/3", 0.25], ["P", "2d", "1/3", "2/3", 0.75]]}}, "notes_on_the_results": {"notes": ["Through its 6 P, Pu shares faces with 2 Pu, edges with 6 Pu and 6 Pd, and corners with 12 Pu (Pu–P–Pu 134°) and 6 Pd. Through its 3 P, Pd shares edges with 6 Pu, and corners with 6 Pu and 6 Pd (Pd–P–Pd 120°).", "The formation energy is relative to distorted δ-Pu (not its usual form, antiferromagnetic in r²SCAN, unlike the real metal), fcc Pd (ferromagnetic in r²SCAN, unlike the real metal; the moments lower that metal by about 10 meV per Pd atom) and black P (measured enthalpies usually start from red P or else from white P, which lies higher).", "The relaxed crystal is itself among the listed phases, one built by analogy with a form of CePdP.", "With spin–orbit coupling it has no gap, as the valence and conduction bands touch.", "In r²SCAN, a gap as narrow as this crystal's is often half the real one, or less."]}, "run_times": {"relaxation_and_ground_state": ["The learned potential PET-OMat, first guess at the structure, which DFT may not use (6 atoms): 11 s on 4 vCPUs (AMD EPYC).", "r²SCAN single point, 7 runs (spin-polarised): from 14 s (6 atoms, 108 k-points) to 1.9 min (6 atoms, 1,008 k-points) on 4 vCPUs (Intel Xeon), summing to 6.4 min.", "r²SCAN single point, 7 runs (spin-polarised): from 17 s (12 atoms, 250 k-points, light settings) to 6.3 min (24 atoms, 252 k-points) on 16 vCPUs (Intel Xeon), summing to 12 min.", "r²SCAN relaxation, 3 runs (spin-polarised): from 45 s (6 atoms, 405 k-points, 6 steps) to 22 min (24 atoms, 252 k-points, 5 steps) on 16 vCPUs (Intel Xeon), summing to 26 min.", "r²SCAN single point with band energies, 2 runs (24 atoms, 252 k-points, spin-polarised): 6.5 min (bands at 8 k-points) and 7.5 min (bands at 126 k-points) on 32 vCPUs (Intel Xeon).", "r²SCAN single point with band energies (24 atoms, 72 k-points, bands at 12 k-points, spin-polarised): 3.4 min on 16 vCPUs (Intel Xeon).", "r²SCAN+SOC single point with band energies (24 atoms, 72 k-points, bands at 12 k-points): 39 min on 16 vCPUs (Intel Xeon).", "Together these used 29 vCPU-hours."]}}